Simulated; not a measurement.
{"formula": "Ba6Ir2Au", "space_group": "P-31m", "property": "optical response and colour of a metal", "method": {"name": "r²SCAN", "program": "dft", "known_error": "In our tests on 21 metals, its reflectance near 633 nm missed the measured one by 4 percentage points in the median, but by 19 to 28 in copper, TiN and AuAl₂, and in an earlier test by 38 in VN."}, "notes": ["The spectrum is that of independent particles, without local fields or spin–orbit coupling. The free electrons' damping isn't calculated, but taken as 0.1 eV. The transitions between bands are smeared by 0.1 eV, and their lifetimes, which would smooth peaks and dips, are left out.", "A reflectance is a flat surface's at normal incidence, and the colour is that of its mirror reflection in daylight. They and ε are means over polarisations. The film is free-standing and has that mean ε, and the sunlight is AM1.5G. The sphere is far smaller than the wavelength, and a value for a range is a mean over photon energy. The dip is the lowest clear local minimum from 390 to 750 nm, and its place is only rough.", "The lowest plasmon is taken as the first energy at which ε₁ rises through zero with an ε₂ under 2, or under 5 if that zero is sharp. The strongest peak of energy loss can lie far higher."], "structure": {"cell": {"a": 7.774, "c": 7.521}, "sites": [["Ba", "6k", 0.3486, 0, 0.2251], ["Ir", "2c", "1/3", "2/3", 0], ["Au", "1b", 0, 0, 0.5]], "relaxed_in": "r²SCAN", "starting_structure": "a calculated one from the Alexandria database"}, "values": {"unscreened_plasma_energy_of_free_electrons_eV": 1.99, "least_unscreened_plasma_energy_over_polarisations_eV": 1.81, "polarisation_of_plasmon_and_onset": "along c", "lowest_plasmon_eV": 7.85, "interband_onset_eV": null, "reflectance_percent": {"450 nm": 38, "550 nm": 35, "633 nm": 42, "650 nm": 45}, "permittivity_at_633_nm": {"ε1": -0.14, "ε2": 9.3}, "dip_in_reflectance": {"wavelength_nm": 580, "reflectance_percent": 34}, "interband_ε2": {"0.5 eV": 27, "0.75 eV": 14, "1 eV": 14, "1.25 eV": 13, "1.5 eV": 11, "2 eV": 8.4, "3 eV": 7.6, "5 eV": 3.0}, "plasmonic_quality_−ε1/ε2_at_633_nm": 0.01, "colour_CIELAB": {"L*": 66, "a*": 4, "b*": -2, "C*": 5}, "sunlight_absorbed_by_an_opaque_piece_percent": 58, "daylight_through_a_10_nm_film_percent": 45, "width_of_hyperbolic_range_eV": 0.0, "absorption_of_a_small_sphere_in_water_um2_per_um3": {"400 to 700 nm": 23, "700 to 1350 nm": 8.6}, "mean_interband_ε2_from_800_to_2500_nm": 14}, "ground_state": {"method": "r²SCAN", "program": "dft", "energy_above_hull_meV_per_atom": 29, "magnetic_order": "none"}, "notes_on_the_results": {"notes": ["The free electrons' plasma energy is 1.99 eV (1.8 across c and 2.3 along c). The plasmon is given for light polarised along c, where the crystal conducts best. That polarisation's ε₁ first rises through zero at 0.86 eV, but with an ε₂ of 13 that is too damped to count as a plasmon. The lowest zero that is sharp, or has little loss, is the plasmon at 7.85 eV. By axis, the lowest plasmons are: none under 8 eV (a zero at 0.67 eV is too damped) across c and 7.85 eV (a zero at 0.86 eV is too damped) along c.", "For light polarised along c, the ε₂ of the transitions between bands is already over 1 at 0.3 eV, the lowest energy that is looked at, so no onset is given. A clear window, in which it stays under 1 just above the plasmon, is looked for only where the plasmon lies under 5 eV.", "At 633 nm, by axis, ε is 1.0 + 10i across c and −2.5 + 7.8i along c. Depending on the polarisation, it reflects 40% across c and 46% along c, a contrast of 6 points.", "Between 0.5 and 5 eV, a small sphere of it in water absorbs with its most prominent peak at 4.36 eV, where its cross-section for each volume is 99 μm² per μm³ and ε is −2.1 + 3.2i for the polarisation that absorbs most. The sphere's plasmon needs ε₁ near −3.5 and a small ε₂.", "From 5.22 eV to 5.87 eV, ε₁ is negative for one polarisation and positive for another, and that is the widest of several such stretches. But to count as hyperbolic it has to be larger in size than ε₂ in both, and no such range is 0.05 eV wide. Within that stretch it comes nearest at 5.48 eV, where ε is −0.44 + 3.3i across c and 1.1 + 2.6i along c."]}, "run_times": {"this_property": ["r²SCAN single point with independent-particle optics (9 atoms, 192 k-points, 199 bands, k·p interpolation between the k-points): 2.7 min on 4 vCPUs (AMD EPYC)."]}}